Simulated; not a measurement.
{"material": "amorphous SiO₂/largely crystalline HfO₂ with an oxide layer of 75% Sn and 25% Ti", "family": "dipole layers between amorphous silica and largely crystalline hafnia", "design": {"dopant": "Ti", "codopant": "Sn", "share": 75}, "added_cations_1e14_per_cm2": {"Sn": 5.44, "Ti": 1.81}, "method": "Learned potentials made this structure. NEP89 quenched the two films, and PET-MAD relaxed them, and then, with every mass set to 25 u, melted the middle of the stack at 5000 K, held it at 3200 K for 4.5 ps, cooled it to 1400 K in 9 ps and then to 100 K, and relaxed it. r²SCAN at 500 eV (PAW, Γ point, dipole correction) then relaxed it for up to 12 steps, towards 0.12 eV/Å. Atoms tagged 0 stayed where the potentials put them, and those tagged 2 moved as one body. The undoped stacks' and crystalline oxides' values were calculated beforehand in the DFT code, with the same PAW files. A threshold shift is the vacuum step of a blank, which is the same stack with a layer of HfO₂, less this stack's.", "check_against_measurements": "This method missed its check: for six elements, differences between mean shifts were 0.32 V off, where 0.25 was allowed and predicting no change gives 0.44. That supports a large change's direction, and not its size. The other quantities are unchecked. No measured shift was compared for Sn. Measured with Ti alone, in other stacks: about +0.25 V for 1 nm of its oxide (Maeng et al., Applied Physics Letters 96, 082905, 2010).", "limits": "There is no silicon channel, gate metal or fixed charge, and the layer was put at the interface by hand. The potentials have no explicit long-range electrostatics. PET-MAD's energies favour large dipoles more than r²SCAN's do, so it probably exaggerates differences between layers. The slab's free faces can set its gap. The melt's height is fixed by an assumed volume for each oxide, which the added thickness mostly repeats.", "note": "This is one small glass. Its step scatters from glass to glass by 0.6 to 1.2 V, depending on the layer, so only the mean of many is a prediction. A state's shares are as the DFT code divides it among the atoms, and another division would give other shares.", "zero_of_the_shifts": "The blank only adds HfO₂ to HfO₂, which should shift nothing, yet its vacuum step lies 0.26 ± 0.05 V from that of the stack with no layer, for an unknown cause. So the zero of these shifts is unsure by about that much, and those from the blank were mostly more negative than the measured ones. This layer's mean shift is negative from the blank and positive from the stack with no layer, so the calculation doesn't show which way it moves a threshold.", "threshold_shift_of_all_cells_V": {"mean": -0.177, "standard_error": 0.064, "cells": 120, "mean_from_the_stack_with_no_layer": 0.059}, "r2SCAN": {"vacuum_step_hafnia_less_silica_eV": -0.627, "slab_gap_eV": 2.98, "highest_filled_state_shares": {"Si": 0.0, "O": 0.95, "Hf": 0.05, "Sn": 0.0, "Ti": 0.0}, "lowest_empty_state_shares": {"Si": 0.03, "O": 0.46, "Hf": 0.03, "Sn": 0.25, "Ti": 0.24}, "threshold_shift_V": -0.978, "largest_force_left_eV_per_angstrom": 0.115, "dopants": {"Sn": {"effective_coordination_number": 4.55, "oxygen_bond_angstrom": 1.999, "share_of_its_oxygens_on_Si": 0.35, "share_of_its_oxygens_on_Hf": 0.48}, "Ti": {"effective_coordination_number": 4.02, "oxygen_bond_angstrom": 1.843, "share_of_its_oxygens_on_Si": 0.44, "share_of_its_oxygens_on_Hf": 0.44}}, "Si_O_Si_bridges": 39, "oxygens_on_one_Si": 17, "O_O_bonds": 0}, "structure_from_the_learned_potentials": {"cell_angstrom": [10.5, 10.5, 29.0], "elements": "Si Si O O Si O O Si O Si Si Si O O O O Si Si O O O O Si O O O O O Si O Si O O O O O Si O Si O Si O O O O O O O O O Si O Si Si Si Si O Si O O O O O Si Si O O O O O O Si O Hf O Hf O O O O O O O O O Hf O Hf Hf O O O O O O Hf Hf O Hf Hf O O O O O O Hf Hf O Hf Hf Hf O O Hf O Hf O O Hf O Hf O O Hf Hf O Hf O O O O O O Hf O O O O Hf O Hf O O Sn Sn Sn O O Ti O O O O Sn O Sn Sn O O O O Ti O O O O O", "tags": "011000010001101000101101010110100101011010111000000101110001111011010101222121111121211212211212111121122221112122212222222212112221112211221111111111111111111111111111", "positions_angstrom": [[4.136, 7.156, 6.213], [7.56, 5.466, 12.285], [8.156, 4.733, 10.922], [8.192, 3.64, 8.531], [0.783, 10.255, 5.865], [3.46, 0.611, 8.897], [5.888, 6.121, 8.432], [5.016, 7.181, 11.973], [10.328, 5.417, 7.81], [1.398, 2.364, 6.358], [1.23, 7.497, 5.784], [0.287, 10.394, 15.454], [0.744, 7.569, 12.073], [1.045, 3.868, 5.934], [2.073, 3.384, 9.635], [9.166, 0.664, 8.73], [3.33, 0.616, 7.29], [4.938, 7.411, 8.828], [6.594, 6.724, 11.913], [4.761, 0.127, 6.75], [7.021, 9.895, 12.987], [7.13, 10.461, 15.948], [5.347, 4.935, 7.409], [5.411, 1.832, 12.66], [4.253, 4.158, 8.319], [9.889, 9.106, 15.1], [7.31, 9.97, 6.966], [1.474, 6.476, 9.679], [1.046, 7.828, 10.521], [4.71, 5.647, 6.094], [8.41, 3.358, 10.115], [0.608, 2.029, 7.739], [0.932, 1.259, 5.229], [2.141, 9.019, 10.314], [3.703, 7.352, 7.772], [3.397, 3.466, 11.513], [5.804, 9.42, 7.034], [4.845, 2.382, 10.045], [0.138, 1.575, 13.185], [8.168, 1.87, 6.584], [10.445, 1.571, 9.139], [9.794, 10.191, 6.461], [9.493, 4.22, 16.184], [0.958, 0.496, 14.105], [4.016, 5.975, 12.422], [0.265, 6.257, 5.341], [1.03, 7.616, 7.413], [5.348, 8.243, 5.966], [2.071, 10.156, 6.883], [5.714, 8.797, 8.538], [7.937, 3.423, 6.958], [1.036, 0.739, 9.957], [8.584, 0.428, 7.208], [2.49, 0.083, 10.13], [3.706, 3.448, 9.627], [1.654, 3.474, 11.266], [6.418, 3.913, 6.781], [10.377, 4.962, 6.248], [2.784, 7.264, 5.356], [4.585, 7.412, 10.396], [0.923, 4.796, 11.745], [7.391, 2.042, 14.208], [9.993, 2.83, 10.094], [0.256, 6.779, 8.578], [4.294, 1.965, 11.548], [7.502, 2.191, 10.76], [2.973, 2.084, 6.66], [10.105, 7.901, 9.596], [0.846, 8.879, 5.014], [9.933, 2.645, 14.135], [8.918, 4.305, 6.003], [9.136, 5.562, 16.94], [3.662, 0.346, 23.922], [10.282, 7.344, 22.459], [6.148, 2.094, 22.159], [8.668, 5.654, 19.856], [6.146, 5.594, 22.166], [4.35, 5.906, 15.62], [7.686, 7.307, 20.004], [10.087, 3.905, 20.333], [3.149, 7.314, 18.283], [7.857, 2.107, 17.812], [0.897, 9.092, 22.166], [1.796, 5.65, 19.714], [0.894, 5.595, 22.172], [1.077, 7.413, 18.86], [10.093, 0.342, 20.24], [2.369, 2.095, 23.551], [6.608, 0.355, 17.902], [8.911, 3.843, 23.927], [8.871, 2.1, 21.963], [7.692, 9.029, 17.991], [5.322, 2.009, 18.223], [3.624, 2.101, 21.967], [4.827, 3.842, 20.276], [10.282, 3.844, 22.456], [3.833, 2.064, 19.683], [8.935, 5.936, 13.046], [8.689, 2.474, 15.762], [8.809, 2.088, 19.718], [6.147, 9.093, 22.163], [10.286, 8.98, 18.318], [3.02, 3.785, 18.508], [3.623, 9.092, 21.97], [3.66, 3.844, 23.925], [8.869, 5.593, 21.97], [2.368, 5.593, 23.555], [3.878, 9.106, 19.708], [5.227, 5.572, 18.165], [8.749, 9.014, 19.758], [2.368, 9.092, 23.554], [1.001, 0.339, 18.657], [8.911, 0.347, 23.917], [8.909, 7.344, 23.929], [7.617, 9.092, 23.551], [10.187, 7.314, 20.343], [10.285, 0.344, 22.45], [6.469, 3.843, 23.976], [3.619, 5.593, 21.969], [7.619, 2.095, 23.547], [3.659, 7.343, 23.924], [5.035, 0.345, 22.452], [6.472, 0.346, 23.976], [1.219, 3.842, 23.982], [3.823, 5.579, 19.683], [7.617, 5.593, 23.554], [3.583, 8.494, 15.843], [6.343, 3.822, 18.139], [1.222, 0.345, 23.977], [1.219, 7.346, 23.986], [6.469, 7.344, 23.979], [10.421, 2.257, 18.354], [4.755, 0.315, 20.342], [3.073, 0.431, 18.304], [5.031, 3.844, 22.451], [8.871, 9.09, 21.968], [1.854, 1.898, 19.844], [4.683, 7.364, 20.343], [0.897, 2.096, 22.163], [5.032, 7.342, 22.453], [6.649, 4.486, 13.154], [4.809, 7.242, 16.902], [4.974, 9.373, 17.853], [3.813, 3.466, 14.289], [1.135, 3.729, 19.076], [5.663, 9.526, 14.357], [5.753, 3.201, 14.334], [10.256, 5.78, 18.17], [6.341, 8.006, 15.575], [3.485, 10.105, 16.557], [3.328, 0.677, 11.406], [7.836, 5.346, 17.905], [4.729, 8.418, 12.97], [1.516, 10.214, 16.55], [3.295, 5.363, 14.122], [1.89, 9.132, 19.676], [7.612, 1.151, 12.43], [8.24, 8.678, 16.102], [9.0, 6.856, 16.052], [7.574, 3.788, 19.832], [1.258, 2.257, 12.204], [9.544, 0.807, 12.273], [0.244, 6.027, 12.921], [9.807, 0.895, 16.255], [1.384, 5.767, 14.301], [4.509, 0.417, 15.286], [7.608, 0.359, 19.703], [6.6, 3.55, 16.112]]}, "structure_after_r2SCAN": {"cell_angstrom": [10.5, 10.5, 29.0], "elements": "Si Si O O Si O O Si O Si Si Si O O O O Si Si O O O O Si O O O O O Si O Si O O O O O Si O Si O Si O O O O O O O O O Si O Si Si Si Si O Si O O O O O Si Si O O O O O O Si O Hf O Hf O O O O O O O O O Hf O Hf Hf O O O O O O Hf Hf O Hf Hf O O O O O O Hf Hf O Hf Hf Hf O O Hf O Hf O O Hf O Hf O O Hf Hf O Hf O O O O O O Hf O O O O Hf O Hf O O Sn Sn Sn O O Ti O O O O Sn O Sn Sn O O O O Ti O O O O O", "tags": "011000010001101000101101010110100101011010111000000101110001111011010101222121111121211212211212111121122221112122212222222212112221112211221111111111111111111111111111", "positions_angstrom": [[4.136, 7.156, 6.213], [7.682, 5.427, 12.277], [8.256, 4.71, 10.909], [8.192, 3.64, 8.531], [0.783, 10.255, 5.865], [3.46, 0.611, 8.897], [5.888, 6.121, 8.432], [5.125, 7.128, 11.951], [10.328, 5.417, 7.81], [1.398, 2.364, 6.358], [1.23, 7.497, 5.784], [0.608, 10.276, 15.316], [0.834, 7.523, 12.085], [1.045, 3.868, 5.934], [2.135, 3.38, 9.62], [9.166, 0.664, 8.73], [3.33, 0.616, 7.29], [4.938, 7.411, 8.828], [6.694, 6.656, 11.873], [4.761, 0.127, 6.75], [7.239, 9.772, 12.797], [7.468, 10.234, 15.798], [5.347, 4.935, 7.409], [5.546, 1.76, 12.593], [4.253, 4.158, 8.319], [10.328, 8.887, 15.04], [7.31, 9.97, 6.966], [1.491, 6.46, 9.658], [1.079, 7.799, 10.524], [4.71, 5.647, 6.094], [8.473, 3.344, 10.095], [0.608, 2.029, 7.739], [0.932, 1.259, 5.229], [2.18, 8.986, 10.312], [3.703, 7.352, 7.772], [3.527, 3.424, 11.456], [5.804, 9.42, 7.034], [4.923, 2.315, 9.978], [0.304, 1.465, 13.049], [8.168, 1.87, 6.584], [10.469, 1.541, 9.138], [9.794, 10.191, 6.461], [9.892, 4.015, 16.115], [1.167, 0.388, 13.92], [4.115, 5.928, 12.39], [0.265, 6.257, 5.341], [1.03, 7.616, 7.413], [5.348, 8.243, 5.966], [2.071, 10.156, 6.883], [5.714, 8.797, 8.538], [7.937, 3.423, 6.958], [1.062, 0.688, 9.924], [8.584, 0.428, 7.208], [2.521, 0.053, 10.133], [3.771, 3.396, 9.619], [1.772, 3.475, 11.248], [6.418, 3.913, 6.781], [10.377, 4.962, 6.248], [2.784, 7.264, 5.356], [4.633, 7.4, 10.4], [1.056, 4.782, 11.779], [7.577, 1.903, 14.108], [10.044, 2.818, 10.068], [0.256, 6.779, 8.578], [4.415, 1.897, 11.501], [7.576, 2.164, 10.723], [2.973, 2.084, 6.66], [10.126, 7.888, 9.619], [0.846, 8.879, 5.014], [10.101, 2.553, 13.972], [8.918, 4.305, 6.003], [9.5, 5.392, 16.795], [4.186, 0.13, 23.763], [10.806, 7.127, 22.3], [6.672, 1.878, 22.0], [9.17, 5.452, 19.71], [6.67, 5.377, 22.007], [4.663, 5.767, 15.507], [8.202, 7.106, 19.862], [10.595, 3.692, 20.141], [3.618, 7.104, 18.191], [8.268, 1.924, 17.695], [1.421, 8.876, 22.007], [2.245, 5.378, 19.476], [1.419, 5.378, 22.013], [1.531, 7.204, 18.694], [10.58, 0.116, 20.106], [2.893, 1.878, 23.392], [7.034, 0.139, 17.802], [9.435, 3.626, 23.768], [9.396, 1.883, 21.804], [8.176, 8.831, 17.84], [5.769, 1.772, 18.09], [4.149, 1.885, 21.808], [5.357, 3.632, 20.069], [10.806, 3.628, 22.296], [4.328, 1.824, 19.564], [9.066, 5.916, 13.009], [8.947, 2.35, 15.634], [9.285, 1.877, 19.569], [6.671, 8.877, 22.004], [10.776, 8.79, 18.155], [3.53, 3.513, 18.352], [4.147, 8.876, 21.811], [4.184, 3.627, 23.766], [9.393, 5.377, 21.811], [2.892, 5.376, 23.396], [4.346, 8.872, 19.582], [5.657, 5.386, 18.011], [9.246, 8.814, 19.616], [2.892, 8.876, 23.395], [1.475, 0.096, 18.544], [9.435, 0.13, 23.758], [9.433, 7.127, 23.77], [8.141, 8.876, 23.392], [10.704, 7.112, 20.196], [10.809, 0.128, 22.291], [6.994, 3.626, 23.817], [4.144, 5.377, 21.81], [8.143, 1.878, 23.388], [4.184, 7.127, 23.764], [5.559, 0.128, 22.293], [6.996, 0.129, 23.817], [1.744, 3.626, 23.823], [4.28, 5.379, 19.537], [8.141, 5.376, 23.394], [3.904, 8.322, 15.796], [6.757, 3.622, 18.108], [1.746, 0.128, 23.818], [1.743, 7.13, 23.827], [6.993, 7.128, 23.82], [10.9, 1.972, 18.201], [5.281, 0.078, 20.171], [3.532, 0.184, 18.197], [5.555, 3.627, 22.292], [9.395, 8.874, 21.809], [2.349, 1.658, 19.722], [5.187, 7.138, 20.189], [1.421, 1.879, 22.004], [5.556, 7.125, 22.294], [6.804, 4.431, 13.162], [5.226, 7.066, 16.787], [5.436, 9.153, 17.707], [4.014, 3.368, 14.235], [1.648, 3.432, 18.917], [6.015, 9.383, 14.273], [5.955, 3.081, 14.304], [10.616, 5.748, 17.974], [6.705, 7.801, 15.397], [3.849, 9.954, 16.43], [3.407, 0.636, 11.382], [8.246, 5.128, 17.805], [4.91, 8.36, 12.965], [1.874, 10.208, 16.386], [3.478, 5.26, 14.099], [2.361, 8.899, 19.552], [7.781, 1.056, 12.323], [8.618, 8.474, 15.944], [9.254, 6.608, 15.812], [8.077, 3.574, 19.738], [1.395, 2.205, 12.095], [9.709, 0.704, 12.134], [0.386, 6.001, 12.98], [10.039, 0.735, 16.024], [1.584, 5.707, 14.328], [4.863, 0.279, 15.178], [8.1, 0.142, 19.56], [6.921, 3.386, 16.034]]}, "run_times": ["melt and quench of 2 cells with the learned potential PET-MAD, 64 runs (168 atoms): 2,033 to 5,583 s each on 4 vCPUs (AMD EPYC, Intel Xeon).", "r²SCAN relaxation, 127 runs (168 atoms): 109 to 1,089 s each on 16 vCPUs (AMD EPYC, Intel Xeon).", "HSE06 single point, 3 runs (168 atoms): 490 to 1,494 s each on 16 vCPUs (AMD EPYC, Intel Xeon)."]}